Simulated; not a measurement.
{"formula": "K2CaCdBi2", "space_group": "Ibam", "property": "refractive index and optical absorption", "method": {"name": "r²SCAN with spin–orbit coupling, by independent particles, with the shift that would give HSE06's gap without the coupling, and without excitons, local fields or phonons", "program": "dft", "known_error": "In our tests it missed 15 measured gaps of compounds of Tl, Pb or Bi by 0.4 eV on average, mostly too low, and eight refractive indices were 4% too high."}, "notes": ["Each transition is smeared by 0.1 eV, which limits how well an onset is placed.", "The remaining notes are on the crystal's structure and ground state.", "The ground state's two gaps alone don't show whether spin–orbit coupling has inverted the bands.", "Without spin–orbit coupling, the gap in r²SCAN+rVV10 of a compound of Pb, Bi or Po can be far wider than the real one, as it is in PbTe and Bi₂Te₃.", "With spin–orbit coupling a gap in r²SCAN+rVV10 is usually too narrow, unless the bands are inverted, so it needn't be nearer the real one than the gap without."], "values": {"refractive_index_at_long_wavelengths": 3.2, "electronic_permittivity": 10.2, "refractive_index_at_589_nm": 3.18, "refractive_index_at_589_nm_by_polarisation": {"along a": 3.22, "along b": 3.19, "along c": 3.16}, "birefringence_at_long_wavelengths": 0.34, "birefringence_at_589_nm": 0.058, "abbe_number": null, "onset_of_direct_absorption_at_1_per_μm_eV": 0.76, "onset_above_band_gap_eV": 0.17, "onset_of_direct_absorption_at_10_per_μm_eV": 1.48, "direct_absorption_at_589_nm_per_μm": 24, "efficiency_of_an_ideal_solar_cell_0.5_μm_thick_by_direct_absorption_percent": 16.8}, "structure": {"cell": {"a": 7.149, "b": 16.673, "c": 7.306}, "sites": [["K", "8j", 0.2309, 0.3244, 0], ["Ca", "4a", 0, 0, 0.25], ["Cd", "4b", 0.5, 0, 0.25], ["Bi", "8j", 0.238, 0.6066, 0]], "relaxed_in": "r²SCAN+rVV10", "starting_structure": "a calculated one from the Alexandria database"}, "ground_state": {"method": "r²SCAN+rVV10", "program": "dft", "energy_above_hull_meV_per_atom": 2, "magnetic_order": "none"}, "notes_on_the_results": {"notes": ["Every transition is moved up by 0.04 eV, which without the coupling would make the least direct gap 0.97 eV, as in HSE06. The coupling narrows r²SCAN's least direct gap by 0.38 eV, to 0.55 eV, which the shift makes 0.59 eV. It narrows r²SCAN's band gap by 0.38 eV, and the same change turns the 0.97 eV in HSE06 into 0.59 eV.", "The polarisations' onsets lie close together: their spread, from where one reaches 1 per μm to where all do, is 0.07 eV.", "Up to 8 eV, the mean ε₂, smoothed by 0.1 eV, has a peak of 12 at 2.6 eV.", "Light of 589 nm lies above the direct gap, so the index there is the real part of a complex one, which we haven't tested and which can change fast with the wavelength. The mean index doesn't rise from 656 nm to 486, where it is 3.52 and 3.49, so it has no Abbe number.", "Sunlight (AM1.5G) offers 62.7 mA/cm² above the band gap of 0.59 eV, of which a film 500 nm thick on a mirror, with no reflection at its front, absorbs 57.1. With only the radiative loss of a perfect absorber with that gap, a film's efficiency would be 16.8%.", "Without the coupling, by the same functional and shift, absorption would reach 1 per μm at 1.11 eV, which is 0.14 eV above its band gap of 0.97 eV; the spread between polarisations would be 0.20 eV; at 589 nm the absorption would be 30 per μm and the index 3.94; a film's efficiency would be 27.7%."]}, "run_times": {"this_property": ["r²SCAN single point, 2 runs (12 atoms): 18 s (24 k-points) and 36 s (96 k-points) on 4 vCPUs (Intel Xeon).", "r²SCAN single point with band energies (12 atoms, 72 k-points, bands at 54 k-points): 23 s on 16 vCPUs (Intel Xeon).", "r²SCAN single point with band energies (12 atoms, 72 k-points, bands at 5 k-points): 27 s on 4 vCPUs (Intel Xeon).", "HSE06 single point with band energies (12 atoms, 32 k-points, bands at 4 k-points): 18 s on 16 vCPUs (AMD EPYC).", "r²SCAN+SOC single point with band energies (12 atoms, 32 k-points, with a search for the band edges over many further k-points): 15 s on 16 vCPUs (AMD EPYC).", "r²SCAN+SOC ground state and band symmetries (12 atoms, 4×4×4 k-mesh): 57 s on 16 vCPUs (AMD EPYC).", "r²SCAN+SOC single point with independent-particle optics (12 atoms, 128 k-points, 1,024-point k-mesh for the optics, 324 bands): 14 min on 16 vCPUs (Intel Xeon).", "r²SCAN single point with independent-particle optics (12 atoms, 128 k-points, 1,024-point k-mesh for the optics, 162 bands): 3.1 min on 16 vCPUs (Intel Xeon).", "r²SCAN single point with independent-particle optics (12 atoms, 75 k-points, 162 bands, k·p interpolation between the k-points): 2.7 min on 4 vCPUs (Intel Xeon).", "Together these used 5.4 vCPU-hours."]}}